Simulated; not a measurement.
{"formula": "Pd2B", "space_group": "Pnnm", "property": "plasma frequency and Fermi velocity", "method": {"name": "r²SCAN", "program": "The DFT code and BoltzTraP2 26.3.1", "known_error": "In our tests on 28 metals, its plasma frequencies missed the measured ones by 13% in the median and were mostly too high, most of all in the magnets Fe and FeSn, at 1.7 and 2.6 times the measured."}, "notes": ["BoltzTraP2 interpolated the bands from 415 irreducible k-points. The sums over the Fermi surface are at 300 K, without spin–orbit coupling. The plasma frequency is Drude's, unscreened. All electrons are taken to have one mean free path λ, which isn't calculated. Correlations that make electrons heavier are left out."], "values": {"plasma_frequency_eV": 5.87, "rms_fermi_velocity_1e5_m_per_s": 8.06, "resistivity_times_mean_free_path_1e-16_ohm_m2": 12.0, "lowest_plasma_frequency_eV": 4.23, "highest_plasma_frequency_eV": 7.06, "resistivity_times_mean_free_path_along_best_axis_1e-16_ohm_m2": 7.85, "resistivity_times_mean_free_path_along_worst_axis_1e-16_ohm_m2": 22.3}, "structure": {"cell": {"a": 4.685, "b": 5.16, "c": 3.148}, "sites": [["Pd", "4g", 0.2544, 0.344, 0], ["B", "2a", 0, 0, 0]], "relaxed_in": "r²SCAN", "starting_structure": "a measured one from the Crystallography Open Database"}, "ground_state": {"method": "r²SCAN", "program": "dft", "energy_above_hull_meV_per_atom": 0, "magnetic_order": "none"}, "notes_on_the_results": {"notes": ["The plasma frequency is 7.06 eV along b, 5.96 along a and 4.23 along c, with a root mean square of 5.87.", "The resistivity times λ is 7.85 × 10⁻¹⁶ Ω m² along b, 13.0 along a and 22.3 along c, with a harmonic mean of 12.0."]}, "run_times": {"this_property": ["r²SCAN single point with band energies, 3 runs (6 atoms, 540 k-points): from 12 s (bands at 168 k-points) to 30 s (bands at 415 k-points) on 4 vCPUs, summing to 61 s.", "BoltzTraP2, band interpolation and Boltzmann transport, 2 runs (6 atoms, 2 bands): 9 s (415 irreducible k-points) and 10 s (168 irreducible k-points) on 4 vCPUs (AMD EPYC).", "Together these used 5.3 vCPU-minutes."]}}